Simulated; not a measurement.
{"formula": "Ru3Ga2Al", "space_group": "Cmmm", "property": "plasma frequency and Fermi velocity", "method": {"name": "r²SCAN", "program": "The DFT code and BoltzTraP2 26.3.1", "known_error": "In our tests on 28 metals, its plasma frequencies missed the measured ones by 13% in the median and were mostly too high, most of all in the magnets Fe and FeSn, at 1.7 and 2.6 times the measured."}, "notes": ["BoltzTraP2 interpolated the bands from 1089 irreducible k-points. The sums over the Fermi surface are at 300 K, without spin–orbit coupling. The plasma frequency is Drude's, unscreened. All electrons are taken to have one mean free path λ, which isn't calculated. Correlations that make electrons heavier are left out."], "values": {"plasma_frequency_eV": 6.8, "rms_fermi_velocity_1e5_m_per_s": 5.28, "resistivity_times_mean_free_path_1e-16_ohm_m2": 6.42, "lowest_plasma_frequency_eV": 6.36, "highest_plasma_frequency_eV": 7.02, "resistivity_times_mean_free_path_along_best_axis_1e-16_ohm_m2": 5.83, "resistivity_times_mean_free_path_along_worst_axis_1e-16_ohm_m2": 7.15}, "structure": {"cell": {"a": 4.23, "b": 12.703, "c": 2.992}, "sites": [["Ru", "2a", 0, 0, 0], ["Ru", "4i", 0, 0.3321, 0], ["Ga", "4j", 0, 0.1646, 0.5], ["Al", "2c", 0.5, 0, 0.5]], "relaxed_in": "r²SCAN", "starting_structure": "a calculated one from the Alexandria database"}, "ground_state": {"method": "r²SCAN", "program": "dft", "energy_above_hull_meV_per_atom": 0, "magnetic_order": "none"}, "notes_on_the_results": {"notes": ["The plasma frequency is 7.02 eV along c, 6.99 along a and 6.36 along b, with a root mean square of 6.80. On their own k-mesh, these sums have 0.85 states per eV and atom at the Fermi level.", "The resistivity times λ is 5.83 × 10⁻¹⁶ Ω m² along c, 6.40 along a and 7.15 along b, with a harmonic mean of 6.42."]}, "run_times": {"this_property": ["r²SCAN single point with band energies, 3 runs (6 atoms, 486 k-points): from 16 s (bands at 161 k-points) to 26 s (bands at 320 k-points) on 4 vCPUs (AMD EPYC), summing to 64 s.", "r²SCAN single point with band energies, 2 runs (6 atoms, 486 k-points): 7 s (bands at 432 k-points) and 9 s (bands at 1,089 k-points) on 16 vCPUs (AMD EPYC).", "BoltzTraP2, band interpolation and Boltzmann transport, 3 runs (6 atoms, 7 bands): from 20 s (432 irreducible k-points) to 29 s (1,089 irreducible k-points) on 4 vCPUs (AMD EPYC), summing to 71 s.", "Together these used 13 vCPU-minutes."]}}